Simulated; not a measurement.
{"formula": "CaIn4Ga2", "space_group": "P4/nbm", "property": "plasma frequency and Fermi velocity", "method": {"name": "r²SCAN", "program": "The DFT code and BoltzTraP2 26.3.1", "known_error": "In our tests on 28 metals, its plasma frequencies missed the measured ones by 13% in the median and were mostly too high, most of all in the magnets Fe and FeSn, at 1.7 and 2.6 times the measured."}, "notes": ["BoltzTraP2 interpolated the bands from 7056 irreducible k-points. The sums over the Fermi surface are at 300 K, without spin–orbit coupling. The plasma frequency is Drude's, unscreened. All electrons are taken to have one mean free path λ, which isn't calculated. Correlations that make electrons heavier are left out."], "structure": {"origin_choice": 2, "cell": {"a": 6.429, "c": 8.337}, "sites": [["Ca", "2c", 0.75, 0.25, 0], ["In", "8m", 0.0436, 0.9564, 0.3355], ["Ga", "4g", 0.25, 0.25, 0.1466]], "relaxed_in": "r²SCAN", "starting_structure": "a calculated one, made by putting other elements into a structure from the Materials Project or the Crystallography Open Database and relaxing it with the learned potential PET-OMat"}, "values": {"plasma_frequency_eV": 4.56, "rms_fermi_velocity_1e5_m_per_s": 8.36, "resistivity_times_mean_free_path_1e-16_ohm_m2": 21.0, "lowest_plasma_frequency_eV": 3.34, "highest_plasma_frequency_eV": 5.06, "resistivity_times_mean_free_path_along_best_axis_1e-16_ohm_m2": 17.4, "resistivity_times_mean_free_path_along_worst_axis_1e-16_ohm_m2": 35.9}, "ground_state": {"method": "r²SCAN", "program": "dft", "energy_above_hull_meV_per_atom": 14, "magnetic_order": "none"}, "notes_on_the_results": {"notes": ["The plasma frequency is 5.06 eV in the ab plane and 3.34 along c, with a root mean square of 4.56. On their own k-mesh, these sums have 0.28 states per eV and atom at the Fermi level.", "The resistivity times λ is 17.4 × 10⁻¹⁶ Ω m² in the ab plane and 35.9 along c, with a harmonic mean of 21.0."]}, "run_times": {"this_property": ["r²SCAN single point with band energies, 17 runs (14 atoms, 150 k-points): from 12 s (bands at 30 k-points) to 2.3 min (bands at 1,764 k-points) on 16 vCPUs (Intel Xeon), summing to 16 min.", "BoltzTraP2, band interpolation and Boltzmann transport, 6 runs (14 atoms): from 8 s (6 bands, 30 irreducible k-points) to 58 s (8 bands, 2,640 irreducible k-points) on 4 vCPUs (AMD EPYC), summing to 1.9 min.", "BoltzTraP2, band interpolation and Boltzmann transport (14 atoms, 8 bands, 7,056 irreducible k-points): 3.7 min on 32 vCPUs (AMD EPYC).", "Together these used 6.5 vCPU-hours."]}}